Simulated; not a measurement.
{"formula": "IrAgGa4", "space_group": "Cmmm", "property": "optical response and colour of a metal", "method": {"name": "r²SCAN", "program": "dft", "known_error": "In our tests on 21 metals, its reflectance near 633 nm missed the measured one by 4 percentage points in the median, but by 19 to 28 in copper, TiN and AuAl₂, and in an earlier test by 38 in VN."}, "notes": ["The spectrum is that of independent particles, without local fields or spin–orbit coupling. The free electrons' damping isn't calculated, but taken as 0.1 eV. The transitions between bands are smeared by 0.1 eV, and their lifetimes, which would smooth peaks and dips, are left out.", "A reflectance is a flat surface's at normal incidence, and the colour is that of its mirror reflection in daylight. They and ε are means over polarisations. The film is free-standing and has that mean ε, and the sunlight is AM1.5G. The sphere is far smaller than the wavelength, and a value for a range is a mean over photon energy.", "The lowest plasmon is taken as the first energy at which ε₁ rises through zero with an ε₂ under 2, or under 5 if that zero is sharp. The strongest peak of energy loss can lie far higher. Over 8 eV ε₁ often grazes zero, so the plasmon can be many eV wide, and another zero could have counted. Its energy hasn't been tested against measurement."], "structure": {"cell": {"a": 6.58, "b": 11.073, "c": 2.882}, "sites": [["Ir", "2a", 0, 0, 0], ["Ag", "2b", 0.5, 0, 0], ["Ga", "8q", 0.225, 0.1398, 0.5]], "relaxed_in": "r²SCAN", "starting_structure": "a calculated one from the Alexandria database"}, "values": {"unscreened_plasma_energy_of_free_electrons_eV": 5.27, "least_unscreened_plasma_energy_over_polarisations_eV": 4.9, "polarisation_of_plasmon_and_onset": "along a", "lowest_plasmon_eV": 15.22, "interband_onset_eV": null, "reflectance_percent": {"450 nm": 48, "550 nm": 50, "633 nm": 57, "650 nm": 57}, "permittivity_at_633_nm": {"ε1": -3.3, "ε2": 19}, "interband_ε2": {"0.5 eV": 24, "0.75 eV": 22, "1 eV": 26, "1.25 eV": 24, "1.5 eV": 21, "2 eV": 18, "3 eV": 12, "5 eV": 10}, "plasmonic_quality_−ε1/ε2_at_633_nm": 0.17, "colour_CIELAB": {"L*": 77, "a*": 4, "b*": 3, "C*": 5}, "sunlight_absorbed_by_an_opaque_piece_percent": 43, "daylight_through_a_10_nm_film_percent": 27, "width_of_hyperbolic_range_eV": 0.0, "absorption_of_a_small_sphere_in_water_um2_per_um3": {"400 to 700 nm": 15, "700 to 1350 nm": 5.8}, "mean_interband_ε2_from_800_to_2500_nm": 23}, "ground_state": {"method": "r²SCAN", "program": "dft", "energy_above_hull_meV_per_atom": 97, "magnetic_order": "none"}, "notes_on_the_results": {"notes": ["The free electrons' plasma energy is 5.27 eV (5.5 along a, 5.4 along b and 4.9 along c). The plasmon is given for light polarised along a, where the crystal conducts best. That polarisation's ε₁ first rises through zero at 2.38 eV, but with an ε₂ of 14 that is too damped to count as a plasmon. The lowest zero that is sharp, or has little loss, is the plasmon at 15.22 eV.", "Up to 8 eV, the mean ε₂ of the transitions between bands has a local peak of 26 at 1.0 eV. For light polarised along a, the ε₂ of the transitions between bands is already over 1 at 0.3 eV, the lowest energy that is looked at, so no onset is given. A clear window, in which it stays under 1 just above the plasmon, is looked for only where the plasmon lies under 5 eV.", "At 633 nm, depending on the polarisation, it reflects 60% along a, 58% along b and 52% along c, a contrast of 8 points.", "The absorption of a small sphere of it in water has no strong, clear peak between 0.5 and 5 eV, but rises to 60 μm² per μm³ by 5 eV. The sphere's plasmon needs ε₁ near −3.5 and a small ε₂.", "From 2.20 eV to 4.62 eV, ε₁ is negative for one polarisation and positive for another, and that is the widest of several such stretches. But to count as hyperbolic it has to be larger in size than ε₂ in both, and no such range is 0.05 eV wide. Within that stretch it comes nearest at 2.96 eV, where ε is −0.49 + 17i along a, −5.9 + 12i along b and 7.0 + 9.6i along c."]}, "run_times": {"this_property": ["r²SCAN single point with independent-particle optics (6 atoms, 576 k-points, 288-point k-mesh for the optics, 82 bands, k·p interpolation between the k-points): 80 s on 4 vCPUs (Intel Xeon)."]}}